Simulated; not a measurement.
{"formula": "Rb3TlIn2O6", "space_group": "C2/m", "property": "lattice thermal conductivity", "of": {"temperature_K": 300}, "method": {"name": "the phonons' Boltzmann equation with three-phonon, four-phonon and isotope scattering, and wave-like tunnelling between branches, on forces from r²SCAN", "program": "The DFT code, phono3py 4.13 and FourPhonon 1.3, with our own scripts for the force constants", "known_error": "In our test of r²SCAN near 300 K on 44 crystals that are bonded in three dimensions, it lay typically 13% above single crystals' measured values and 50% above polycrystals', and one in ten was off by a factor of 2."}, "notes": ["Tl and In are ordered here on sites with like surroundings, over which a real sample may mix them at random. The conductivity is the ordered model's. Scattering by disorder is left out, so the disordered alloy's may be several times lower, above all where it mixes unlike masses.", "The conductivity is a mean over directions, for the perfect lattice as it is at 0 K, whether or not that survives to this temperature.", "The force constants were fitted to the forces in 118 randomly displaced supercells, with Born charges found by perturbation theory with r²SCAN.", "The strongest bonds set the cubic forces' share, which says little of a loosely held atom.", "The carriers' medians are weighted by the heat that each mode carries, and that of the free path needn't be the product of the other two. These medians follow whichever modes still carry the heat, so more scattering can raise them.", "Branches are counted from the lowest at each wavevector.", "The phonons' mesh has 810 wavevectors, and a listed mode's share of the heat is that of all its equivalent wavevectors together. The modes nearest Γ also stand for the longer waves that the mesh misses, so their shares, and those of the lowest frequencies, depend on the mesh.", "Tunnelling between branches is in the conductivity, and is left out of the shares of the heat and of the medians.", "An element's sites are numbered in the order in which the structure lists them.", "Wavevectors q are in the reciprocal axes of the conventional cell.", "The vibrations are calculated without spin–orbit coupling, which can shift them with such heavy atoms.", "The remaining notes are on the crystal's structure and ground state.", "The gap of an oxide of Zn, Cd, In or tetravalent Sn in r²SCAN is often half the real one."], "structure": {"cell": {"a": 5.872, "b": 10.173, "c": 6.693, "beta": 107}, "sites": [["Rb", "2a", 0, 0, 0], ["Rb", "4g", 0, 0.3351, 0], ["Tl", "2d", 0, 0.5, 0.5], ["In", "4h", 0, 0.1668, 0.5], ["O", "4i", 0.214, 0, 0.6774], ["O", "8j", 0.2322, 0.3272, 0.6783]], "relaxed_in": "r²SCAN", "starting_structure": "a calculated one from the Alexandria database"}, "values": {"conductivity_W_per_m_K": 4.5, "conductivity_by_axis_W_per_m_K": {"a": 5.0, "b": 4.7, "c": 4.0}, "principal_conductivities_W_per_m_K": [3.8, 4.7, 5.0], "isotopically_pure_conductivity_W_per_m_K": 4.5, "conductivity_in_100_nm_grains_W_per_m_K": 3.3, "conductivity_by_axis_within_one_100_nm_grain_W_per_m_K": {"a": 3.8, "b": 3.6, "c": 2.6}, "frequency_below_which_heat_is_carried_in_100_nm_grains_cm-1": {"50%": 69, "90%": 151}, "percent_of_heat_by_the_lowest_three_branches_in_100_nm_grains": 58, "lattice_thermal_diffusivity_mm2_per_s": 2.0, "isochoric_heat_capacity_MJ_per_m3_K": 2.28, "heat_carriers": {"median_free_path_nm": 25, "median_speed_km_per_s": 2.3, "median_lifetime_ps": 9.3, "percent_of_heat_capacity_that_carries_half_the_heat": 1.2}, "frequency_below_which_heat_is_carried_cm-1": {"50%": 58, "90%": 134}, "percent_of_heat_by_frequency_cm-1": {"0 to 40": 33, "40 to 60": 20, "60 to 80": 18, "80 to 100": 9, "100 to 120": 8, "120 to 140": 4, "140 to 160": 3, "160 to 180": 1, "over 180": 5}, "percent_of_heat_by_branch": {"1": 19, "2": 24, "3": 26, "4": 3, "5": 3, "6": 1, "7 to 36": 24}, "modes_that_carry_the_most_heat": [{"branch": 3, "at": "q = (0, 0, 1/9)", "equivalent_wavevectors": 2, "frequency_cm-1": 28, "speed_km_per_s": 4.8, "lifetime_ps": 65, "percent_of_heat": 3.0}, {"branch": 3, "at": "q = (1/9, 0, 0)", "equivalent_wavevectors": 2, "frequency_cm-1": 32, "speed_km_per_s": 4.8, "lifetime_ps": 55, "percent_of_heat": 3.0}, {"branch": 3, "at": "q = (0, 1/5, 0)", "equivalent_wavevectors": 2, "frequency_cm-1": 32, "speed_km_per_s": 4.8, "lifetime_ps": 37, "percent_of_heat": 2.1}, {"branch": 3, "at": "q = (1/9, 1/5, −1/9)", "equivalent_wavevectors": 4, "frequency_cm-1": 46, "speed_km_per_s": 4.5, "lifetime_ps": 23, "percent_of_heat": 1.9}, {"branch": 2, "at": "q = (0, 1/5, 1/9)", "equivalent_wavevectors": 4, "frequency_cm-1": 25, "speed_km_per_s": 2.8, "lifetime_ps": 56, "percent_of_heat": 1.8}, {"branch": 2, "at": "q = (1/9, 0, −1/9)", "equivalent_wavevectors": 2, "frequency_cm-1": 20, "speed_km_per_s": 2.9, "lifetime_ps": 89, "percent_of_heat": 1.8}, {"branch": 3, "at": "q = (0, 1/5, 1/9)", "equivalent_wavevectors": 4, "frequency_cm-1": 39, "speed_km_per_s": 4.4, "lifetime_ps": 19, "percent_of_heat": 1.4}, {"branch": 3, "at": "q = (1/9, 1/5, 0)", "equivalent_wavevectors": 4, "frequency_cm-1": 45, "speed_km_per_s": 4.6, "lifetime_ps": 15, "percent_of_heat": 1.3}], "heat_capacity_weighted_anharmonic_linewidth_percent_of_frequency": 2.8, "cubic_forces_at_classical_thermal_displacements_percent_of_harmonic": 20, "four_phonon_percent_of_heat_carrying_phonons_scattering": 8, "tunnelling_percent_of_conductivity": 8}, "ground_state": {"method": "r²SCAN", "program": "dft", "energy_above_hull_meV_per_atom": 2, "magnetic_order": "none"}, "notes_on_the_results": {"notes": ["The direction of the lowest principal value lies 1° from the normal to a and b.", "The conductivity would be 10% higher without four-phonon scattering, and 1% lower in the relaxation-time approximation.", "Our own correction for the longest sound waves, which phono3py's mesh samples poorly, gives 10% of the conductivity.", "The grains' walls are taken to scatter every phonon. The conductivity in grains includes 0.35 W/(m K) of tunnelling, which was calculated again with the walls' scattering added to the modes' widths. The values by axis within one grain include tunnelling.", "Tunnelling isn't calculated again for the mean values without four-phonon scattering and with one isotope of each element, but is held at 0.35 W/(m K).", "By the fitted force constants, the lowest optical mode at Γ is 76 cm⁻¹, moving the atoms mostly along a, with 68% of its kinetic energy on Rb (46% on Rb2 and 22% on Rb1), 16% on Tl and 14% on In; and the lowest mode of the waves that double the cell, at q = (0, 0, 1/2), is 48 cm⁻¹, moving the atoms mostly along b, with 44% of its kinetic energy on Tl, 43% on In and 13% on O. A mode can be low because its atoms are heavy, so these shares needn't show which atom is held most loosely.", "A separate calculation of its harmonic spectrum, by frozen waves, found no imaginary mode at its own wavevectors."]}, "run_times": {"this_property": ["Drawing of randomly displaced supercells: 2 s on 4 vCPUs (AMD EPYC).", "r²SCAN single point, 56 runs: from 4 s to 54 s (both of those: 48 atoms, 2×2×2 k-mesh) on 16 vCPUs, summing to 12 min.", "r²SCAN single point, 66 runs: from 8 s (36 atoms, 6 k-points) to 19 s (36 atoms, 2×2×2 k-mesh) on 4 vCPUs, summing to 13 min.", "r²SCAN DFPT permittivity and Born charges with their ground state (12 atoms, 100 k-points, further k-points of its own for the field's response): 52 s on 16 vCPUs (Intel Xeon).", "phono3py and FourPhonon, phonon Boltzmann transport with three-phonon scattering and randomly sampled four-phonon processes, after a fit of force constants to given forces (12 atoms, 810 three-phonon q-points): 5.5 min on 16 vCPUs (AMD EPYC).", "Together these used 5.8 vCPU-hours."]}}